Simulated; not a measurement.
{"material": "Lu₃Si₅ on InGaAs₂(001)", "family": "semiconductors under one contact", "design": {"semiconductor": "InGaAs2", "face": "(001)", "contact": "Lu3Si5"}, "name": "Lu₃Si₅ on InGaAs₂(001)", "semiconductor": "InGaAs2", "semiconductor_face": "(001)", "contact": "Lu3Si5", "contact_structure": "AlB₂ type with ordered vacancies", "contact_space_group": "P-62m", "spin": "none, so any magnetic order is left out", "terminating_element": null, "segregated_element": null, "method": "Periodic cells of alternating semiconductor and contact, each with two interfaces and its own orientation of the contact, which takes the strain. The learned potential PET-MAD chose each cell's endings and arrangement. Our DFT code then relaxed all but the semiconductor's middle in r²SCAN (PAW, 480 eV). A barrier joins r²SCAN's Fermi level to the bulk's HSE06 band edges through the electrostatic potential in that middle, with spin–orbit coupling in the valence edge. It and the interface energy are means of the cell's two interfaces. The interface energy is against the bulk semiconductor and the strained contact, whose strain energy is the learned potential's, at the chemical potentials given, which are in the middle of any range that is left free, and against the pure element for any added atoms. That with no reservoir has each cell at the potentials that favour it least, of those that the two crystals allow with the difference between the two mixed elements held as given. A relaxation has settled once its forces are under 0.12 eV/Å and the next step promises under 0.03 eV, or once they are under 0.35 eV/Å and two steps have gained under 0.03 eV.", "check_against_measurements": {"summary": "The calculated electron barriers were compared with 84 published values, for cleanly laid metals and a few silicides on 16 semiconductors, and their difference between two semiconductors under one contact was 0.42 eV off (root mean square), or 0.38 eV without two partly finished cases. Diamond, SiC, GaN and ZnO were then set aside, as their barriers had been 0.6 to 1.2 eV off in separate checks of changing the contact, and on the other eleven it was 0.30 eV off, against 0.58 eV for predicting none, with barriers that were 0.16 eV too low on average, and nearly 0.4 eV on ZnS, ZnTe and CdTe. The difference between two contacts on one III–V crystal was worse than predicting none, and so was that between two nitrides or other such compounds on Si or Ge. On Ge, counting a later comparison, six of the seven contacts that were calculated under 0.35 eV measure 0.49 to 0.60. The ordered alloys, InAs, GaSb, AlSb, AlP, BP, BAs, BeTe, CdSe, the polar faces of CdS, compound contacts on any of these but Si and Ge, hole barriers, interface energies and the effect of changing the face are unchecked.", "properties": {"electron barrier": {"bar": "missed, with an error in a change of 0.42 eV, against a bar of 0.40 and 1.50 for predicting no change, once two partly finished cases are counted", "least_change_taken_as_resolved": "0.45 eV"}}, "failed": {"a barrier's change between two contacts on one III–V crystal": "an error in a change of 0.22 eV, against a bar of 0.40 and 0.17 for predicting no change", "a barrier's change between two nitrides or other such compounds on Si or Ge": "an error in a change of 0.36 eV, against a bar of 0.40 and 0.26 for predicting no change"}}, "known_limit": "Where our DFT code holds a lanthanide's 4f shell in the core, it uses pslibrary's PAW files with an added f projector. That projector was set by agreement with VASP, so a repeat in VASP isn't wholly independent.", "notes": ["arsenic's chemical potential is against its layers as r²SCAN relaxed them, which lie much further apart than in grey arsenic", "the 4f electrons of Lu are held in the core, as for a trivalent atom", "every interface is clean and at 0 K; the search lets the outer 3 to 4 Å of each crystal mix, which for a reactive metal can take up most or all of the contact, as that may be only 11 Å thick", "the search is short and can miss the lowest arrangement, and the barriers have no image lowering or band bending", "the k-mesh is shifted to leave out the zone's centre, so states at a band's very edge aren't sampled; a negative barrier means that the Fermi level lies in the band, and its size is rough", "VASP supplied the band edges' small steps from the k-mesh to the true extrema, and the spin–orbit shift", "the two mixed elements' chemical potentials differ as the energies of formation of InAs and GaAs do, or as nearly as the contact allows", "InGaAs₂ is an ordered crystal, which stands for the alloy with equal parts"], "caution": "Some of these results are doubtful; see the notes after them.", "electron_barrier_eV": -0.17, "hole_barrier_eV": 0.69, "hse06_band_gap_eV": 0.52, "interface_energy_J_per_m2": 0.1, "interface_energy_with_no_reservoir_J_per_m2": 0.84, "values_are": "means over the cells", "cells_without_a_result": 0, "barrier_standard_error_eV": 0.14, "barrier_standard_error_is": "from the 0.14 eV by which such a contact's cells usually scatter", "chemical_potentials_against_the_elements_eV": {"In": -0.36, "Ga": -0.49, "As": -0.36, "Lu": -0.87, "Si": -0.52}, "cells": [{"contact_face": "(10-10)", "contact_strains_percent": [2.3, -3.3], "area_angstrom2": 103.5, "formula": "As54Ga24In24Lu39Si51", "electron_barrier_eV": -0.17, "hole_barrier_eV": 0.69, "interface_energy_J_per_m2": 0.1, "rough_electron_barriers_at_the_semiconductors_upper_and_lower_faces_from_the_field_in_its_middle_eV": [-0.25, -0.09], "k_mesh": [4, 2, 1], "largest_force_eV_per_angstrom": 0.055, "relaxation_settled": true, "thickest_mixed_layer_angstrom": 1.9, "contact_atoms": 90, "contact_atoms_over_3.6_angstrom_from_the_semiconductors": 65, "structure_from_the_learned_potential": {"lattice_angstrom": [[8.308, 0.0, 0.0], [0.0, 12.462, 0.0], [0.114, 5.328, 41.891]], "species": ["Si", "Si", "Si", "Lu", "Lu", "Lu", "Si", "Lu", "Si", "Si", "Si", "Si", "Lu", "Lu", "Lu", "Lu", "Si", "Si", "Lu", "As", "As", "As", "As", "As", "As", "Lu", "In", "In", "In", "In", "In", "In", "As", "As", "As", "As", "As", "As", "Ga", "Ga", "Ga", "Ga", "Ga", "Ga", "As", "As", "As", "As", "As", "As", "In", "In", "In", "In", "In", "In", "As", "As", "As", "As", "As", "As", "Ga", "Ga", "Ga", "Ga", "Ga", "Ga", "As", "As", "As", "As", "As", "As", "In", "In", "In", "In", "In", "In", "As", "As", "As", "As", "As", "As", "Ga", "Ga", "Ga", "Ga", "Ga", "Ga", "As", "As", "As", "As", "As", "As", "In", "In", "In", "In", "In", "In", "As", "As", "As", "As", "As", "As", "Ga", "Ga", "Ga", "Ga", "Lu", "Ga", "Ga", "As", "As", "As", "As", "As", "As", "Si", "Lu", "Lu", "Lu", "Lu", "Si", "Si", "Si", "Si", "Si", "Si", "Si", "Si", "Lu", "Lu", "Lu", "Lu", "Lu", "Lu", "Lu", "Lu", "Si", "Si", "Si", "Si", "Si", "Si", "Si", "Si", "Lu", "Lu", "Lu", "Lu", "Si", "Si", "Si", "Si", "Si", "Si", "Si", "Si", "Si", "Si", "Si", "Si", "Lu", "Lu", "Lu", "Lu", "Lu", "Lu", "Lu", "Lu", "Si", "Si", "Si", "Si", "Si", "Si", "Si", "Si", "Lu", "Lu", "Lu", "Lu", "Si", "Si", "Si", "Si"], "cartesian_positions_angstrom": [[2.266, 4.179, -15.691], [6.468, 4.355, -15.408], [6.416, 10.383, -15.423], [4.362, 6.203, -15.697], [4.524, -0.018, -15.522], [8.391, -0.043, -15.67], [6.445, 2.02, -15.294], [8.541, 6.194, -15.693], [2.336, 10.608, -15.359], [6.466, 8.03, -15.099], [2.305, 1.841, -15.238], [2.277, 8.214, -15.397], [8.523, 9.493, -13.62], [8.562, 3.049, -13.625], [4.316, 3.398, -13.679], [4.309, 9.193, -13.601], [2.291, 5.596, -13.774], [5.786, 11.552, -12.732], [2.329, 12.353, -12.974], [4.668, 1.069, -12.266], [8.02, -0.143, -12.818], [6.465, 4.251, -11.989], [6.399, 8.163, -11.969], [2.183, 8.46, -11.84], [2.22, 4.099, -11.78], [0.16, 6.285, -12.056], [6.143, 2.264, -10.262], [6.136, 10.281, -10.346], [6.117, 6.21, -10.144], [2.08, 1.514, -10.33], [2.039, 10.715, -10.281], [2.423, 6.336, -10.134], [8.403, 6.229, -8.779], [-0.019, 1.999, -8.756], [4.08, 2.096, -8.646], [4.256, 6.244, -8.403], [4.118, 10.408, -8.66], [8.243, 10.429, -8.736], [-0.051, -0.016, -7.294], [8.324, 4.105, -7.399], [8.329, 8.348, -7.383], [4.171, 12.471, -7.284], [4.14, 4.065, -7.181], [4.183, 8.433, -7.196], [6.217, 0.003, -5.903], [6.278, 4.147, -5.942], [6.293, 8.315, -5.926], [2.061, 12.462, -5.944], [2.033, 4.152, -5.926], [2.062, 8.313, -5.936], [6.231, 10.385, -4.323], [6.231, 2.077, -4.323], [6.231, 6.231, -4.323], [2.077, 10.385, -4.323], [2.077, 2.077, -4.323], [2.077, 6.231, -4.323], [0.0, 10.385, -2.726], [8.308, 2.077, -2.726], [8.308, 6.231, -2.726], [4.154, 10.385, -2.726], [4.154, 2.077, -2.726], [4.154, 6.231, -2.726], [0.0, 0.0, -1.363], [8.308, 4.154, -1.363], [8.308, 8.308, -1.363], [4.154, 12.462, -1.363], [4.154, 4.154, -1.363], [4.154, 8.308, -1.363], [6.231, 0.0, 0.0], [6.231, 4.154, 0.0], [6.231, 8.308, 0.0], [2.077, 12.462, 0.0], [2.077, 4.154, 0.0], [2.077, 8.308, 0.0], [6.231, 10.385, 1.597], [6.231, 2.077, 1.597], [6.231, 6.231, 1.597], [2.077, 10.385, 1.597], [2.077, 2.077, 1.597], [2.077, 6.231, 1.597], [0.0, 10.385, 3.195], [8.308, 2.077, 3.195], [8.308, 6.231, 3.195], [4.154, 10.385, 3.195], [4.154, 2.077, 3.195], [4.154, 6.231, 3.195], [0.0, 0.0, 4.557], [8.308, 4.154, 4.557], [8.308, 8.308, 4.557], [4.154, 12.462, 4.557], [4.154, 4.154, 4.557], [4.154, 8.308, 4.557], [6.25, 0.172, 5.924], [6.226, 4.001, 5.995], [6.216, 8.213, 5.892], [2.098, 12.68, 5.959], [2.067, 4.055, 5.949], [2.067, 8.231, 5.894], [2.223, 10.448, 7.183], [6.371, 10.425, 7.185], [2.0, 6.131, 7.482], [6.114, 6.117, 7.484], [2.116, 2.203, 7.888], [6.275, 2.03, 7.899], [4.31, 10.524, 8.866], [0.175, 10.438, 8.853], [8.145, 6.051, 9.103], [3.992, 6.085, 9.14], [4.21, 2.23, 9.587], [0.063, 2.104, 9.617], [4.225, 8.346, 9.937], [0.269, 8.268, 9.964], [3.48, 0.028, 10.294], [1.012, -0.038, 10.272], [6.446, 10.812, 10.702], [6.983, 5.73, 11.391], [2.795, 5.886, 11.494], [6.441, 8.235, 11.456], [2.295, 8.345, 11.488], [4.45, 11.668, 12.511], [0.188, 11.612, 12.516], [4.825, 5.123, 12.582], [0.673, 5.078, 12.595], [6.496, 0.301, 13.066], [0.286, 2.314, 13.227], [4.494, 2.362, 13.224], [0.271, 8.482, 13.421], [4.453, 8.458, 13.424], [6.589, 3.486, 14.881], [2.437, 3.478, 14.893], [2.38, 9.704, 14.986], [6.53, 9.692, 15.008], [2.39, 1.156, 15.004], [2.412, 7.368, 15.167], [6.57, 7.351, 15.2], [6.544, 1.17, 15.259], [4.456, 11.679, 15.32], [0.321, 11.676, 15.325], [0.365, 5.451, 15.372], [4.503, 5.452, 15.37], [0.32, 8.561, 17.008], [0.349, 2.323, 16.933], [4.492, 8.559, 17.009], [4.477, 2.323, 16.935], [2.403, 10.598, 17.138], [2.416, 4.357, 17.107], [6.555, 10.639, 17.136], [6.572, 4.36, 17.077], [2.411, 0.451, 17.406], [2.412, 6.674, 17.488], [6.565, 0.516, 17.627], [6.566, 6.694, 17.535], [0.304, 11.507, 18.975], [0.303, 5.264, 18.974], [4.509, 11.508, 18.974], [4.52, 5.263, 18.971], [2.408, 9.052, 18.944], [2.412, 2.815, 18.918], [6.563, 9.095, 18.979], [6.568, 2.899, 18.954], [2.409, 0.447, 20.293], [2.412, 6.661, 20.355], [6.565, 0.351, 20.536], [6.565, 6.602, 20.534], [2.407, 10.587, 20.813], [2.411, 4.343, 20.804], [6.562, 10.459, 21.007], [6.566, 4.246, 21.003], [0.361, 2.311, 20.842], [0.374, 8.537, 20.866], [4.46, 2.31, 20.84], [4.442, 8.54, 20.865], [0.284, 11.712, 22.568], [0.292, 5.47, 22.582], [4.535, 11.714, 22.57], [4.531, 5.468, 22.579], [2.409, 1.252, 22.579], [2.411, 7.447, 22.662], [6.566, 1.654, 22.652], [6.558, 7.89, 22.637], [2.411, 3.58, 23.064], [2.412, 9.8, 23.077], [6.555, 4.021, 24.11], [6.569, 10.304, 24.13], [0.405, 2.184, 24.602], [0.346, 8.379, 24.576], [4.413, 2.192, 24.599], [4.465, 8.388, 24.584], [2.409, 12.283, 24.443], [2.437, 5.94, 24.537], [6.567, 12.65, 24.505], [6.547, 6.377, 24.461]]}, "structure_relaxed_in_r2scan": {"lattice_angstrom": [[8.308, 0.0, 0.0], [0.0, 12.462, 0.0], [0.086, 5.376, 41.945]], "species": ["Si", "Si", "Si", "Lu", "Lu", "Lu", "Si", "Lu", "Si", "Si", "Si", "Si", "Lu", "Lu", "Lu", "Lu", "Si", "Si", "Lu", "As", "As", "As", "As", "As", "As", "Lu", "In", "In", "In", "In", "In", "In", "As", "As", "As", "As", "As", "As", "Ga", "Ga", "Ga", "Ga", "Ga", "Ga", "As", "As", "As", "As", "As", "As", "In", "In", "In", "In", "In", "In", "As", "As", "As", "As", "As", "As", "Ga", "Ga", "Ga", "Ga", "Ga", "Ga", "As", "As", "As", "As", "As", "As", "In", "In", "In", "In", "In", "In", "As", "As", "As", "As", "As", "As", "Ga", "Ga", "Ga", "Ga", "Ga", "Ga", "As", "As", "As", "As", "As", "As", "In", "In", "In", "In", "In", "In", "As", "As", "As", "As", "As", "As", "Ga", "Ga", "Ga", "Ga", "Lu", "Ga", "Ga", "As", "As", "As", "As", "As", "As", "Si", "Lu", "Lu", "Lu", "Lu", "Si", "Si", "Si", "Si", "Si", "Si", "Si", "Si", "Lu", "Lu", "Lu", "Lu", "Lu", "Lu", "Lu", "Lu", "Si", "Si", "Si", "Si", "Si", "Si", "Si", "Si", "Lu", "Lu", "Lu", "Lu", "Si", "Si", "Si", "Si", "Si", "Si", "Si", "Si", "Si", "Si", "Si", "Si", "Lu", "Lu", "Lu", "Lu", "Lu", "Lu", "Lu", "Lu", "Si", "Si", "Si", "Si", "Si", "Si", "Si", "Si", "Lu", "Lu", "Lu", "Lu", "Si", "Si", "Si", "Si"], "cartesian_positions_angstrom": [[2.293, 4.24, -15.734], [6.495, 4.333, -15.366], [6.485, 10.353, -15.453], [4.43, 6.194, -15.734], [4.558, -0.038, -15.513], [8.413, -0.057, -15.652], [6.454, 2.002, -15.284], [8.527, 6.172, -15.757], [2.381, 10.572, -15.299], [6.499, 8.026, -15.152], [2.318, 1.869, -15.273], [2.302, 8.137, -15.374], [8.582, 9.508, -13.602], [8.583, 3.092, -13.674], [4.282, 3.447, -13.688], [4.348, 9.17, -13.584], [2.324, 5.76, -13.822], [5.702, 11.594, -12.644], [2.319, 12.383, -12.981], [4.656, 1.129, -12.26], [7.988, -0.148, -12.815], [6.447, 4.259, -11.977], [6.458, 8.247, -11.91], [2.23, 8.298, -11.896], [2.204, 4.078, -11.816], [0.131, 6.27, -12.081], [6.147, 2.302, -10.243], [6.153, 10.35, -10.3], [6.075, 6.227, -10.182], [2.056, 1.565, -10.36], [2.013, 10.7, -10.389], [2.389, 6.236, -10.124], [8.362, 6.227, -8.774], [-0.019, 1.991, -8.72], [4.065, 2.079, -8.642], [4.241, 6.233, -8.405], [4.076, 10.4, -8.681], [8.276, 10.432, -8.72], [-0.043, -0.019, -7.278], [8.318, 4.103, -7.397], [8.32, 8.343, -7.384], [4.164, 12.457, -7.294], [4.145, 4.044, -7.187], [4.171, 8.438, -7.21], [6.212, -0.004, -5.901], [6.276, 4.148, -5.93], [6.281, 8.314, -5.924], [2.066, 12.462, -5.931], [2.032, 4.154, -5.921], [2.053, 8.31, -5.932], [6.231, 10.385, -4.323], [6.231, 2.077, -4.323], [6.231, 6.231, -4.323], [2.077, 10.385, -4.323], [2.077, 2.077, -4.323], [2.077, 6.231, -4.323], [0.0, 10.385, -2.726], [8.308, 2.077, -2.726], [8.308, 6.231, -2.726], [4.154, 10.385, -2.726], [4.154, 2.077, -2.726], [4.154, 6.231, -2.726], [0.0, 0.0, -1.363], [8.308, 4.154, -1.363], [8.308, 8.308, -1.363], [4.154, 12.462, -1.363], [4.154, 4.154, -1.363], [4.154, 8.308, -1.363], [6.231, 0.0, 0.0], [6.231, 4.154, 0.0], [6.231, 8.308, 0.0], [2.077, 12.462, 0.0], [2.077, 4.154, 0.0], [2.077, 8.308, 0.0], [6.231, 10.385, 1.597], [6.231, 2.077, 1.597], [6.231, 6.231, 1.597], [2.077, 10.385, 1.597], [2.077, 2.077, 1.597], [2.077, 6.231, 1.597], [0.0, 10.385, 3.195], [8.308, 2.077, 3.195], [8.308, 6.231, 3.195], [4.154, 10.385, 3.195], [4.154, 2.077, 3.195], [4.154, 6.231, 3.195], [0.0, 0.0, 4.557], [8.308, 4.154, 4.557], [8.308, 8.308, 4.557], [4.154, 12.462, 4.557], [4.154, 4.154, 4.557], [4.154, 8.308, 4.557], [6.25, 0.163, 5.916], [6.228, 3.992, 5.982], [6.221, 8.222, 5.888], [2.096, 12.67, 5.94], [2.07, 4.064, 5.935], [2.069, 8.225, 5.882], [2.224, 10.435, 7.187], [6.365, 10.424, 7.221], [2.018, 6.141, 7.492], [6.139, 6.122, 7.473], [2.126, 2.191, 7.847], [6.283, 2.009, 7.892], [4.291, 10.525, 8.871], [0.179, 10.457, 8.854], [8.172, 6.054, 9.097], [4.033, 6.069, 9.126], [4.202, 2.218, 9.536], [0.079, 2.118, 9.556], [4.219, 8.333, 9.909], [0.247, 8.28, 9.943], [3.476, 0.021, 10.311], [0.995, -0.032, 10.286], [6.436, 10.817, 10.731], [6.884, 5.712, 11.436], [2.691, 5.879, 11.548], [6.427, 8.219, 11.442], [2.284, 8.341, 11.467], [4.454, 11.678, 12.52], [0.171, 11.619, 12.523], [4.735, 5.088, 12.581], [0.586, 5.059, 12.606], [6.495, 0.368, 12.975], [0.288, 2.321, 13.326], [4.496, 2.357, 13.329], [0.27, 8.516, 13.437], [4.439, 8.5, 13.437], [6.582, 3.472, 14.966], [2.424, 3.47, 14.954], [2.377, 9.716, 15.015], [6.528, 9.701, 15.035], [2.387, 1.151, 15.012], [2.403, 7.366, 15.171], [6.558, 7.354, 15.164], [6.543, 1.156, 15.241], [4.46, 11.69, 15.386], [0.318, 11.689, 15.391], [0.35, 5.455, 15.41], [4.488, 5.453, 15.401], [0.314, 8.583, 17.0], [0.345, 2.338, 16.947], [4.489, 8.583, 17.001], [4.469, 2.336, 16.944], [2.401, 10.601, 17.165], [2.409, 4.371, 17.143], [6.554, 10.624, 17.171], [6.562, 4.362, 17.135], [2.402, 0.442, 17.431], [2.404, 6.682, 17.514], [6.553, 0.491, 17.599], [6.559, 6.683, 17.497], [0.295, 11.47, 19.004], [0.288, 5.234, 18.991], [4.513, 11.471, 19.005], [4.524, 5.234, 18.987], [2.398, 9.087, 18.975], [2.41, 2.866, 18.964], [6.554, 9.124, 19.017], [6.565, 2.922, 19.002], [2.403, 0.47, 20.259], [2.41, 6.671, 20.339], [6.563, 0.364, 20.564], [6.556, 6.61, 20.573], [2.405, 10.619, 20.823], [2.408, 4.375, 20.824], [6.561, 10.442, 21.062], [6.557, 4.242, 21.043], [0.383, 2.333, 20.894], [0.399, 8.558, 20.929], [4.434, 2.33, 20.885], [4.409, 8.562, 20.925], [0.261, 11.724, 22.595], [0.271, 5.481, 22.608], [4.554, 11.721, 22.594], [4.549, 5.476, 22.613], [2.407, 1.212, 22.597], [2.409, 7.425, 22.682], [6.56, 1.687, 22.681], [6.547, 7.873, 22.666], [2.41, 3.551, 23.03], [2.404, 9.785, 23.051], [6.554, 4.015, 24.17], [6.566, 10.328, 24.228], [0.442, 2.161, 24.628], [0.367, 8.372, 24.6], [4.382, 2.173, 24.636], [4.438, 8.384, 24.617], [2.415, 12.255, 24.474], [2.437, 5.953, 24.584], [6.562, 12.674, 24.516], [6.546, 6.382, 24.514]]}}], "notes_on_the_results": {"notes": ["in cell 1 the two interfaces together are rich in the semiconductor's anions, as the search could choose among a face's endings and add atoms; a real contact with fewer to draw on could have another barrier", "at electron barriers under 0.17 eV the Fermi level is inside r²SCAN's own conduction band, whose electrons may hold the barrier up", "in its cell the two crystals have mixed, so the interface isn't abrupt: the barrier there is that of the mixed layer found, and not of the contact's own crystal and face, and the interface energy includes the heat of that reaction, as far as this thin cell and short search let it go", "the search could add or remove atoms at the chemical potentials given, as if from a reservoir, and the interface energy includes what that gained; had the two crystals been their only source, with pure elements left over or the alloy's proportions shifted, the same cells would give 0.84 J/m², or less if those elements reacted in turn", "along (001) this ordered alloy is a stack of pure planes, and the search tried only three of each face's four endings, so which parent compound's layer meets the contact, and a surplus of up to a plane, may come from that limit or from only a slight preference", "the calculated gap is 0.2 to 0.4 eV narrower than the measured one"]}, "run_times": ["structure search with the learned potential PET-MAD (192 atoms): 1,206 s on 16 vCPUs (AMD EPYC).", "r²SCAN relaxation in our DFT code (192 atoms): 552 s on 60 vCPUs (AMD EPYC).", "r²SCAN single point in our DFT code (192 atoms): 660 s on 60 vCPUs (Intel Xeon)."]}